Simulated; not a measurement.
{"material": "amorphous Al₇₄Lu₂₆ oxide", "family": "amorphous high-κ oxides", "design": {"base": "Al", "second": "Lu", "second_percent": 26, "third": null, "third_percent": 0, "fourth": null, "fourth_percent": 0, "nitrogen": 0}, "nominal_atomic_percent": {"Al": 29.6, "Lu": 10.4, "O": 60.0}, "method": "One cell of this glass, which learned potentials quenched from the melt and DFT then relaxed. One cell's values scatter about the glass's. Springs kept the hot anions from pairing. So fast a quench leaves more disorder than a real glass has, and the composition may really crystallise or unmix. VASP then calculated the cells in r²SCAN+rVV10 at one k-point, without spin. A cell counts as relaxed if no force is over 0.15 eV/Å. A learned potential proposes how the ions follow a strain or a field, and directions in which it slides are pinned. That can leave one cell's modulus a fifth too high. The moduli are Voigt's averages, an upper bound. Neighbours are counted within 1.32 times the cation's usual distance to its three nearest anions, and their means are over the cations. The mean bond length averages each kind of bond's median. The formation energy is from the elements' crystals and molecules, whose runs had their own cutoff and k-meshes, with no correction. The electrons' responses are plain r²SCAN's. The spectrum is of independent electrons on a finer mesh, with the empty bands raised by HSE06's shift. Tauc's line is fitted where α is 30,000 to 200,000 per cm, and no gap is given where it ends well below the cells' lowest transitions. The index is at 633 nm, from ε∞ in a finite field, with that spectrum's dispersion.", "check_against_measurements": {"summary": "Against measurements on dense films and bulk glasses of oxides and oxynitrides, this method's mean error, and its root-mean-square error in a change, were: density 1% low and 5% (45 cases); Young's modulus 18% low and 21% (29 cases); index 1% high and 3% (34 cases); dielectric constant κ 3% low and 37% (76 cases); Tauc gap 13% low and 23% (31 cases, and 1 with no value). Over amorphous materials of all sorts, they were 1% high and 2% for 50 bond lengths, and 1% high and 13% for 53 coordination numbers. No formation energy or thermal conductivity was compared.", "properties": {"density": {"bar": "met", "least_change_taken_as_resolved": "12%"}, "Young's modulus": {"bar": "missed, with an error in a change of 21% (23% among films), against a bar of 11% and 64% for predicting no change", "least_change_taken_as_resolved": "26%"}, "refractive index": {"bar": "missed, with an error in a change of 4.1% among films, against a bar of 3.5% and 19% for predicting no change", "least_change_taken_as_resolved": "7%"}, "dielectric constant κ": {"bar": "missed, with an error in a change of 37% (45% among films), against a bar of 15% and 90% for predicting no change", "least_change_taken_as_resolved": "57%"}, "Tauc gap": {"bar": "missed, with an error in a change of 23%, against a bar of 9% and 39% for predicting no change", "least_change_taken_as_resolved": "26%"}, "mean bond length": {"bar": "missed, with an error in a change of 2.7% among films, against a bar of 2% and 22% for predicting no change", "least_change_taken_as_resolved": "4%"}, "mean coordination number": {"bar": "missed, with an error in a change of 13% (15% among films), against a bar of 10% and 69% for predicting no change", "least_change_taken_as_resolved": "17%"}}}, "atoms_in_the_cell": {"Al": 30, "Lu": 10, "O": 60}, "density_g_per_cm3": 5.022, "youngs_modulus_gpa": 132.724, "mean_coordination": 5.025, "mean_bond_length_angstrom": 1.949, "formation_energy_ev_per_atom": -3.363, "bulk_modulus_gpa": 103.384, "shear_modulus_gpa": 51.602, "failures": [], "structure_from_the_learned_potential": {"cubic_cell_side_angstrom": 10.548, "positions_angstrom": {"Al": [[4.025, 2.783, 7.674], [7.729, 5.38, 0.617], [8.834, 4.912, 6.553], [5.73, 1.132, 2.778], [10.262, 5.363, 3.875], [0.015, 4.718, 0.925], [6.9, 4.545, 8.447], [4.337, 4.354, 4.678], [9.99, 7.634, 1.588], [0.841, 5.605, 6.692], [3.548, 5.479, 8.353], [3.311, 7.134, 6.225], [5.354, 0.498, 8.669], [3.734, 1.758, 5.214], [8.207, 2.738, 1.184], [2.689, 6.251, 0.507], [7.283, 8.593, 3.387], [3.804, 0.929, 0.334], [1.889, 8.774, 0.758], [0.758, 2.563, 6.239], [4.076, 9.763, 6.845], [1.573, 9.707, 5.472], [2.624, 0.16, 2.808], [5.269, 6.878, 2.012], [1.888, 0.998, 8.005], [7.544, 4.169, 3.718], [2.23, 3.304, 9.938], [8.967, 9.373, 5.749], [8.192, 10.216, 8.49], [1.477, 2.95, 3.305]], "Lu": [[0.197, 0.75, 0.594], [5.312, 3.782, 0.359], [7.195, 9.813, 0.797], [6.734, 1.813, 5.973], [2.041, 7.022, 3.448], [5.142, 7.679, 9.537], [9.591, 2.527, 8.735], [6.055, 6.815, 5.517], [8.551, 7.24, 8.525], [9.348, 1.118, 3.916]], "O": [[1.56, 4.79, 0.046], [3.654, 1.343, 8.813], [8.35, 8.343, 1.979], [4.624, 3.345, 6.112], [4.818, 9.408, 8.372], [9.866, 6.279, 7.183], [7.865, 8.211, 5.015], [3.083, 3.196, 4.028], [7.357, 5.852, 7.095], [5.284, 1.642, 4.345], [4.692, 6.482, 7.494], [4.525, 8.428, 5.861], [2.266, 9.021, 2.547], [8.918, 1.183, 1.79], [0.321, 2.522, 4.583], [6.157, 5.478, 1.413], [2.326, 10.485, 0.305], [9.904, 3.163, 0.317], [3.457, 2.717, 0.49], [6.019, 4.785, 4.305], [1.182, 1.964, 9.435], [9.079, 0.663, 9.636], [2.456, 2.143, 6.602], [3.009, 7.847, 10.258], [10.467, 9.886, 4.926], [0.081, 3.976, 7.04], [6.755, 10.235, 2.899], [6.451, 2.411, 1.739], [1.999, 8.025, 5.358], [10.298, 6.953, 3.218], [5.521, 0.574, 10.421], [9.065, 9.088, 7.464], [7.526, 3.732, 10.243], [5.42, 3.574, 8.624], [5.952, 7.465, 3.484], [8.052, 3.506, 7.435], [5.671, 8.229, 0.932], [1.229, 7.001, 1.269], [9.4, 6.12, 0.485], [0.58, 4.353, 2.601], [7.872, 2.575, 4.288], [8.791, 4.996, 4.775], [0.072, 9.124, 0.707], [6.957, 0.805, 7.984], [7.039, 6.041, 9.552], [1.341, 1.409, 2.417], [2.297, 10.025, 7.121], [1.062, 5.427, 4.978], [2.833, 3.892, 8.386], [2.693, 0.327, 4.598], [3.609, 6.255, 2.073], [2.231, 6.294, 7.453], [8.143, 0.342, 5.506], [7.426, 8.882, 9.414], [8.368, 4.334, 2.131], [4.066, 5.582, 10.034], [3.782, 5.992, 4.955], [0.166, 1.283, 7.278], [4.729, 0.857, 6.645], [4.144, 0.679, 2.105]]}}, "structure_relaxed_by_dft": {"cubic_cell_side_angstrom": 10.518, "positions_angstrom": {"Al": [[3.996, 2.752, 7.642], [7.698, 5.358, 0.617], [8.802, 4.92, 6.536], [5.706, 1.138, 2.782], [10.224, 5.336, 3.865], [0.025, 4.717, 0.91], [6.852, 4.557, 8.392], [4.314, 4.362, 4.652], [9.971, 7.615, 1.574], [0.847, 5.564, 6.693], [3.547, 5.456, 8.32], [3.309, 7.128, 6.212], [5.354, 0.548, 8.644], [3.706, 1.782, 5.197], [8.188, 2.739, 1.188], [2.688, 6.217, 0.484], [7.261, 8.58, 3.357], [3.784, 0.928, 0.319], [1.89, 8.731, 0.726], [0.721, 2.533, 6.231], [4.073, 9.763, 6.838], [1.571, 9.68, 5.472], [2.621, 0.148, 2.818], [5.26, 6.88, 1.994], [1.856, 0.978, 7.998], [7.516, 4.156, 3.702], [2.211, 3.288, 9.892], [8.958, 9.309, 5.749], [8.178, 10.163, 8.441], [1.46, 2.935, 3.294]], "Lu": [[0.218, 0.737, 0.578], [5.287, 3.756, 0.346], [7.252, 9.885, 0.767], [6.734, 1.837, 5.975], [2.047, 6.971, 3.442], [5.166, 7.669, 9.495], [9.487, 2.504, 8.721], [6.059, 6.816, 5.512], [8.645, 7.2, 8.657], [9.301, 1.066, 3.895]], "O": [[1.554, 4.782, 0.017], [3.616, 1.34, 8.819], [8.348, 8.342, 1.963], [4.56, 3.362, 6.086], [4.828, 9.421, 8.361], [9.853, 6.263, 7.186], [7.851, 8.18, 4.986], [3.07, 3.187, 3.996], [7.349, 5.861, 7.098], [5.261, 1.629, 4.354], [4.697, 6.455, 7.461], [4.523, 8.431, 5.86], [2.243, 8.993, 2.52], [8.873, 1.166, 1.758], [0.307, 2.499, 4.57], [6.143, 5.461, 1.427], [2.318, 10.44, 0.268], [9.879, 3.151, 0.321], [3.417, 2.709, 0.501], [6.006, 4.769, 4.31], [1.146, 1.96, 9.401], [9.018, 0.609, 9.648], [2.42, 2.117, 6.586], [3.006, 7.808, 10.196], [10.441, 9.846, 4.912], [0.054, 3.948, 7.041], [6.758, 10.232, 2.893], [6.44, 2.425, 1.767], [1.992, 8.004, 5.352], [10.263, 6.919, 3.195], [5.52, 0.632, 10.396], [9.084, 9.023, 7.463], [7.514, 3.706, 10.2], [5.397, 3.543, 8.581], [5.929, 7.463, 3.47], [7.994, 3.509, 7.382], [5.674, 8.234, 0.93], [1.223, 6.965, 1.246], [9.369, 6.111, 0.423], [0.582, 4.34, 2.586], [7.863, 2.562, 4.269], [8.753, 4.986, 4.76], [0.069, 9.07, 0.645], [6.974, 0.831, 7.98], [7.011, 6.019, 9.537], [1.333, 1.383, 2.42], [2.291, 9.988, 7.119], [1.048, 5.392, 4.977], [2.816, 3.877, 8.349], [2.7, 0.32, 4.604], [3.606, 6.234, 2.044], [2.232, 6.28, 7.439], [8.109, 0.305, 5.524], [7.393, 8.846, 9.368], [8.36, 4.34, 2.12], [4.075, 5.544, 9.998], [3.759, 5.999, 4.917], [0.125, 1.249, 7.267], [4.717, 0.908, 6.684], [4.127, 0.673, 2.096]]}}, "run_times": ["melt and quench on the learned potential PET-MAD-S 1.6 (with VASP's single points, to correct its pressure), 6 runs (100 atoms): 4,341 to 7,969 s each on 4 vCPUs (AMD EPYC, Intel Xeon).", "r²SCAN+rVV10 relaxation in VASP, 6 runs (100 atoms): 760 to 1,348 s each on 16 vCPUs (AMD EPYC, Intel Xeon).", "r²SCAN response to a field in VASP, 4 runs (100 atoms): 1,438 to 3,463 s each on 16 vCPUs (AMD EPYC, Intel Xeon).", "r²SCAN+rVV10 force constants in VASP, 4 runs (100 atoms): 467 to 1,064 s each on 16 vCPUs (AMD EPYC, Intel Xeon).", "r²SCAN+rVV10 elastic constants in VASP, 6 runs (100 atoms): 730 to 1,558 s each on 16 vCPUs (AMD EPYC, Intel Xeon).", "HSE06 levels in VASP, 4 runs (100 atoms): 122 to 455 s each on 16 vCPUs (AMD EPYC, Intel Xeon).", "r²SCAN optical spectrum in VASP, 4 runs (100 atoms): 502 to 1,339 s each on 16 vCPUs (AMD EPYC)."]}